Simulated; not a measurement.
{"formula": "KBaYSi2O7", "space_group": "P2_1/c", "property": "point defect", "of": {"defect": "Ba vacancy"}, "method": {"name": "HSE06 supercell at one k-point, with the atoms held where r²SCAN left them after a search in PBEsol, and corrected for its size", "program": "VASP 6.6.1, with our DFT code for the band gap and the permittivities, and pydefect 0.10.1 for the correction", "known_error": "This sort of defect wasn't checked systematically, but donors' levels deeper than 0.1 eV were 0.3 eV from measured ones on average, and anion vacancies' 0.5 eV; it binds localised holes less deeply than our study in r²SCAN, by up to 2 eV in the widest gaps."}, "notes": ["Charges from +2 to −2 were calculated, in a supercell of 96 atoms whose images lie 11.3 Å apart. There, at one mean-value k-point, away from Γ, VASP relaxed 52 defect structures with PBEsol, and then, with r²SCAN, the best at each charge that the defect held. A relaxation stops, often at its first step in the second functional, once it is predicted to gain under 4 meV more in the first or 8 meV in the second, and that gain is counted. One that runs out of steps may have up to 50 meV left. The size correction (after Kumagai and Oba) uses a static permittivity of 9.0 to 11.9 by axis.", "Only the nearest neighbours are listed, so longer bonds may be left out.", "The remaining notes are on the crystal's structure and ground state.", "The gap in r²SCAN is typically 20 to 30% too narrow, by our tests."], "caution": "Some of these results are doubtful; see the notes after them.", "values": {"host_band_gap_eV": 6.49, "stable_charges": [1, 0, -2], "further_charges_may_be_stable": true, "transition_levels": [{"charges": "+1/0", "above_valence_band_eV": 0.23, "below_conduction_band_eV": 6.25}, {"charges": "0/-2", "above_valence_band_eV": 0.98, "below_conduction_band_eV": 5.5}]}, "structure": {"cell": {"a": 9.78, "b": 5.729, "c": 14.237, "beta": 117.01}, "sites": [["K", "4e", 0.0041, 0.2347, 0.1351], ["Ba", "4e", 0.4648, 0.2309, 0.328], ["Y", "4e", 0.2612, 0.2406, 0.5218], ["Si", "4e", 0.171, 0.7447, 0.1464], ["Si", "4e", 0.3265, 0.7287, 0.3786], ["O", "4e", 0.0088, 0.2404, 0.4361], ["O", "4e", 0.1777, 0.7029, 0.7638], ["O", "4e", 0.2577, 0.0013, 0.6513], ["O", "4e", 0.2639, 0.5395, 0.6271], ["O", "4e", 0.2998, 0.0347, 0.9083], ["O", "4e", 0.3239, 0.5807, 0.9612], ["O", "4e", 0.4798, 0.7431, 0.3613]], "relaxed_in": "r²SCAN", "starting_structure": "a measured one from the Crystallography Open Database"}, "ground_state": {"method": "r²SCAN", "program": "our DFT code", "energy_above_hull_meV_per_atom": 0, "magnetic_order": "none"}, "notes_on_the_results": {"notes": ["VASP then ran HSE06 on four of the defect's structures and on the perfect cell, with the atoms held. Those are the states that were stable in r²SCAN or might become so, and the hybrid hasn't tested any other charge. The valence-band top is the perfect cell's highest level, moved by r²SCAN's step from its k-point to the true top, and the gap of 6.5 eV is HSE06's by our DFT code.", "As the Fermi level rises through the gap, the defect's charge goes from +1 to 0, then −2. (+1/0) lies 0.23 eV above the valence-band top and 6.25 eV below the conduction-band bottom. (0/−2) lies 0.98 eV above the valence-band top and 5.50 eV below the conduction-band bottom. It takes more than one electron at once, but there the charge −1 lies 0.03 eV higher, so near that a negative U isn't shown.", "Counting from the valence-band top, the study from r²SCAN's energies, in the same gap, has (+1/−1) unsettled at 0.10 eV; (−1/−2) at 1.72 eV. That study's energy at a charge of −1 isn't plain r²SCAN's, whose self-interaction tends to spread a carrier. The trapped hole's energy is taken from its orbital, as calculated in the same structure without that carrier.", "At a charge of −2, its 9 nearest O (at first 2.72 to 3.06 Å away) move about 0.15 Å outwards. At a charge of 0, one O atom nearby moves 1.2 Å, and then has 1 O at 1.51 Å and 1 Si at 1.77 Å, while 2 other O atoms move 0.7 to 0.9 Å. At a charge of +1, with one unpaired electron and 94% of the atoms' spin on two O, one O atom nearby moves 1.3 Å, and then has 1 O at 1.36 Å, while one other O atom moves 0.7 Å towards the site.", "At a charge of +1, HSE06 leaves a force of 1.3 eV/Å, net of any in the perfect cell, on an atom, so that state might gain up to some tenths of an eV by relaxing. With self-interaction taken out, the study in r²SCAN traps a hole 1.72 eV from the valence-band top, at a charge of −1. Methods can differ by half an eV or more on such a carrier, even on one structure.", "At a charge of +2 at least one starting structure didn't settle, or rearranged the whole cell, and is left out. At a charge of 0 or above, the vacancy's holes can bond the anions around it in many ways. So further starting structures brought those anions together, or moved one towards the empty site. The most promising new structures, if any, were also relaxed in r²SCAN, and count where it finds them clearly lower. A still lower one isn't ruled out.", "In the study in r²SCAN, the last hole at a charge of +1 is bound hardly more deeply, if at all, than one that traps itself in the perfect crystal, which gains 0.70 eV with its self-interaction avoided. So it may belong or pass to the host, and that charge may not be stable. HSE06 often makes so wide a gap too narrow, by a few tenths of an eV or, in the widest, by over 2 eV, so levels may lie further from one edge or both than is given, and one just inside the true gap may be missed."]}, "run_times": {"this_property": ["Our DFT code, r²SCAN single point (48 atoms, 18 k-points): 10 s on 16 vCPUs (AMD EPYC).", "Our DFT code, HSE06 single point (48 atoms, 8 k-points): 2.5 min on 32 vCPUs (AMD EPYC).", "Our DFT code, r²SCAN single point with band energies (48 atoms, 30 k-points, bands at 4 k-points): 16 s on 16 vCPUs (AMD EPYC).", "Our DFT code, r²SCAN DFPT Γ-point phonons, permittivity and Born charges with their ground state (48 atoms, 18 k-points, further k-points of its own for the field's response): 2.6 min on 16 vCPUs (AMD EPYC).", "pydefect, finite-size charge corrections, 40 runs: 2 to 4 s each on 4 vCPUs, summing to 97 s.", "Its runs, timed or not, include those on the perfect crystal, and the semilocal search for the defect's structures."]}}